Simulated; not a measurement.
{"formula": "AgCuS", "space_group": "Cmcm", "property": "phonon spectrum", "method": {"name": "harmonic phonons by finite displacements in r²SCAN", "program": "The DFT code for the forces and phonopy 4.13 for the interpolation, with our own scripts for the force constants and sums", "known_error": "In our tests of r²SCAN on insulators without moments, the highest optical frequency at Γ, without any longitudinal shift, was typically 1.3% from the measured one (91 crystals) and the entropy at 298 K 1.2% (62), with nine in ten within about 6 and 4%, but one soft polar mode was 30% too low."}, "notes": ["The force constants are from frozen waves at 6 distinct wavevectors, on a superlattice that is at least 7 Å across.", "The LO–TO splitting is from Born charges and ε∞ found by perturbation theory with r²SCAN.", "The optical frequencies at Γ are without the shift of the longitudinal modes.", "On a superlattice under 10 Å across the displacements may be off by 5% or more, since it has few of the long waves on which they rest.", "The sums over the modes are given whether or not the crystal survives to each temperature, and leave out anharmonicity and thermal expansion.", "An instability between the calculated wavevectors could be missed, as could a weak one to a uniform strain.", "The Debye temperature is that of a Debye spectrum with the same mean frequency, and can lie far from the usual one, which rests on the sound waves.", "The dispersion's lines are in the reciprocal axes of the conventional cell, and run from Γ up to the wave that doubles the primitive cell. A point with * is interpolated, which is least sure for the lowest branches, and can make a real mode imaginary. At ζ = 0 the longitudinal modes have their shift for that direction. On a superlattice under 10 Å across, a low mode with * can be off by half or more, as one was in our test of HfVGe.", "Wavevectors q are in the reciprocal axes of the conventional cell. After ≡ comes the shortest equivalent one.", "The remaining notes are on the crystal's structure and ground state.", "r²SCAN puts Cu's and Ag's filled d levels too high, so such a compound's gap is typically 0.6 to 1.1 eV too narrow, and can close."], "values": {"has_imaginary_modes": false, "highest_frequency_cm-1": 362, "optical_frequencies_at_gamma_cm-1": [34, 50, 53, 65, 66, 73, 91, 115, 155, 263, 265, 270, 271, 288, 303], "highest_longitudinal_frequency_at_gamma_cm-1": 311, "frequencies_at_zone_boundary_cm-1": {"q = (1, 0, 0) ≡ (0, 1, 0)": [20, 35, 48, 50, 52, 63, 65, 92, 104, 129, 148, 161, 232, 292, 299, 304, 347, 362], "q = (0, 0, 1/2)": [20, 20, 30, 30, 52, 52, 63, 63, 88, 88, 129, 129, 264, 264, 271, 271, 299, 299], "q = (1/2, 1/2, 0)": [21, 26, 35, 45, 60, 66, 69, 95, 95, 148, 160, 165, 240, 288, 304, 306, 336, 347], "q = (1/2, 1/2, 1/2)": [26, 26, 40, 40, 63, 63, 94, 94, 109, 109, 161, 161, 268, 268, 305, 305, 342, 342], "q = (1, 0, 1/2) ≡ (0, 1, 1/2)": [39, 39, 43, 43, 65, 65, 86, 86, 105, 105, 149, 149, 268, 268, 301, 301, 355, 355]}, "dispersion_cm-1": {"(ζ, 0, 0)": {"ζ = 0": [0, 0, 0, 34, 50, 53, 65, 70, 73, 91, 115, 155, 263, 270, 271, 280, 288, 303], "ζ = 1/4*": [31, 31, 33, 43, 46, 63, 76, 93, 109, 114, 120, 153, 259, 280, 288, 297, 297, 310], "ζ = 1/2*": [25, 34, 41, 45, 55, 81, 87, 94, 97, 148, 156, 160, 239, 289, 305, 307, 332, 343], "ζ = 3/4*": [21, 43, 44, 47, 55, 89, 89, 94, 99, 137, 154, 163, 232, 289, 303, 304, 347, 360], "ζ = 1": [20, 35, 48, 50, 52, 63, 65, 92, 104, 129, 148, 161, 232, 292, 299, 304, 347, 362]}, "(0, ζ, 0)": {"ζ = 0": [0, 0, 0, 34, 50, 53, 66, 67, 73, 91, 115, 158, 263, 265, 270, 271, 303, 309], "ζ = 1/4*": [15, 15, 35, 37, 50, 55, 66, 75, 89, 92, 113, 159, 265, 269, 271, 285, 301, 316], "ζ = 1/2*": [26, 28, 34, 49, 51, 60, 65, 93, 101, 109, 117, 160, 252, 281, 285, 297, 316, 333], "ζ = 3/4*": [25, 33, 42, 50, 51, 62, 65, 93, 105, 122, 139, 161, 238, 293, 294, 298, 339, 353], "ζ = 1": [20, 35, 48, 50, 52, 63, 65, 92, 104, 129, 148, 161, 232, 292, 299, 304, 347, 362]}, "(0, 0, ζ)": {"ζ = 0": [0, 0, 0, 38, 50, 53, 65, 66, 73, 91, 115, 155, 263, 265, 270, 271, 288, 311], "ζ = 1/8*": [5, 8, 14, 37, 47, 56, 64, 66, 75, 91, 116, 153, 263, 265, 270, 271, 289, 310], "ζ = 1/4*": [11, 16, 25, 37, 42, 59, 62, 65, 79, 91, 118, 146, 264, 265, 270, 271, 291, 308], "ζ = 3/8*": [16, 23, 25, 36, 44, 58, 61, 64, 84, 90, 122, 138, 264, 264, 271, 271, 295, 304], "ζ = 1/2": [20, 20, 30, 30, 52, 52, 63, 63, 88, 88, 129, 129, 264, 264, 271, 271, 299, 299]}}, "density_of_states": {"bin_width_cm-1": 20, "percent_of_modes": [0, 13, 13, 9, 12, 6, 4, 7, 2, 0, 0, 1, 3, 6, 9, 7, 4, 4, 0]}, "mean_frequency_cm-1": 153, "mean_frequency_by_element_cm-1": {"Ag": 75, "Cu": 120, "S": 263}, "debye_temperature_of_the_mean_frequency_K": 293, "widest_gap_cm-1": 67, "branch_groups": [{"branches": 12, "range_cm-1": [0, 165], "kinetic_energy_percent": {"Ag": 46, "Cu": 45}}, {"branches": 6, "range_cm-1": [232, 362], "kinetic_energy_percent": {"S": 83}}], "zero_point_energy_meV_per_atom": 28.4, "vibrational_free_energy_meV_per_atom": {"50 K": 27, "100 K": 19, "200 K": -7, "298 K": -45, "600 K": -203, "1000 K": -471}, "vibrational_entropy_J_per_K_mol_atoms": {"50 K": 8.9, "100 K": 18.6, "200 K": 32.1, "298 K": 41.1, "600 K": 58.0, "1000 K": 70.6}, "isochoric_heat_capacity_J_per_K_mol_atoms": {"50 K": 11.0, "100 K": 16.8, "200 K": 21.8, "298 K": 23.4, "600 K": 24.5, "1000 K": 24.8}, "isochoric_specific_heat_at_298_K_J_per_g_K": 0.345, "mean_on_site_force_constant_N_per_m": {"Ag": 67, "Cu": 72, "S": 145}, "rms_displacement_along_one_axis_at_298_K_Å": {"Ag": 0.195, "Cu": 0.145, "S": 0.129}, "rms_displacement_along_one_axis_at_0_K_Å": {"Ag": 0.058, "Cu": 0.054, "S": 0.054}, "rms_displacement_by_axis_at_298_K_Å": {"Ag": {"a": 0.2, "b": 0.24, "c": 0.13}, "Cu": {"a": 0.132, "b": 0.154, "c": 0.148}, "S": {"a": 0.127, "b": 0.125, "c": 0.134}}}, "structure": {"cell": {"a": 3.93, "b": 6.767, "c": 8.273}, "sites": [["Ag", "4a", 0, 0, 0], ["Cu", "4c", 0, 0.4708, 0.25], ["S", "4c", 0, 0.8072, 0.25]], "relaxed_in": "r²SCAN", "starting_structure": "a measured one from the Crystallography Open Database"}, "ground_state": {"method": "r²SCAN", "program": "dft", "energy_above_hull_meV_per_atom": 17, "magnetic_order": "none"}, "notes_on_the_results": {"notes": ["The zone's boundary is listed only where a wave doubles the cell. The softest mode there has 94% of its kinetic energy on Ag, and moves the atoms mostly along b. Ag moves furthest.", "The remaining notes are on the crystal's structure and ground state.", "The crystal's relaxation began in space group Cmc2_1 with 6 atoms in the primitive cell, and ended within 0.03 Å of the higher symmetry of space group Cmcm."]}, "run_times": {"this_property": ["r²SCAN single point (6 atoms, 512 k-points): 14 s on 4 vCPUs (AMD EPYC).", "r²SCAN single point, 30 runs: from 8 s (6 atoms, 512 k-points) to 26 s (12 atoms, 256 k-points) on 16 vCPUs (AMD EPYC), summing to 8.9 min.", "r²SCAN DFPT permittivity and Born charges with their ground state (6 atoms, 384 k-points, further k-points of its own for the field's response): 49 s on 16 vCPUs (AMD EPYC).", "phonopy, phonon spectrum and thermal properties from given force constants (6 atoms): 2 s on 4 vCPUs (Intel Xeon).", "phonopy, phonon density of states from given force constants (6 atoms): 1 s on 4 vCPUs (Intel Xeon).", "phonopy, phonon dispersion from given force constants (6 atoms): 2 s on 4 vCPUs (Intel Xeon).", "Together these used 2.6 vCPU-hours."]}}